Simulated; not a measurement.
{"formula": "BiScO4", "space_group": "Cmmm", "property": "surface energy and band edges", "of": {"face": "(0 1 0)", "termination": "O, with BiScO2 at 1.36 Å beneath it as cut"}, "method": {"name": "r²SCAN on a slab, with HSE06 for the band edges that are marked so", "program": "dft", "known_error": "In our tests on ten faces, ionisation energies were on average 0.4 eV off in HSE06 and 0.8 in r²SCAN, and up to 1.1 and 1.7 too low (MgO), and seven faces' affinities 0.3 and 0.4 eV off on average, and up to 0.9 and 1.2; the surface energy is untested."}, "notes": ["The cut breaks 9.0 Sc–O (2.13 Å) bonds per nm², for the two new faces together.", "The slab is bare and stoichiometric. A learned potential (PET-OMat) chose its cut and starting positions, from which r²SCAN relaxed it, with its middle held. A reconstruction may have been missed."], "caution": "Some of these results are doubtful; see the notes after them.", "values": {"surface_energy_J_per_m2": 0.73, "ionisation_energy_eV": 7.74, "electron_affinity_eV": 7.0, "ionisation_energy_hse06_eV": 8.61, "electron_affinity_hse06_eV": 6.86, "gap_at_face_eV": 0.74, "tensile_surface_stress_averaged_over_directions_N_per_m": 1.2, "outer_atoms_move_out_from_slab_middle_A": {"O": 0.04}}, "structure": {"cell": {"a": 6.735, "b": 6.992, "c": 3.282}, "sites": [["Bi", "2a", 0, 0, 0], ["Sc", "2c", 0.5, 0, 0.5], ["O", "4g", 0.3059, 0, 0], ["O", "4j", 0, 0.1952, 0.5]], "relaxed_in": "r²SCAN", "starting_structure": "a calculated one from the Alexandria database", "slab": {"atoms": 36, "thickness_A": 21.0, "surface_cell": {"a": 3.28, "b": 6.74, "gamma": 90.0}}}, "ground_state": {"method": "r²SCAN", "program": "dft", "energy_above_hull_meV_per_atom": 22, "magnetic_order": "none"}, "notes_on_the_results": {"notes": ["The surface stress isn't converged with thickness: a thinner slab gives 1.5 N/m.", "The values leave out spin–orbit coupling, which takes the crystal's gap from 0.74 to 0.78 eV, and can move both band edges.", "The remaining notes are on the crystal's structure and ground state.", "At its size, the gap in r²SCAN is typically 20 to 40% too narrow, by our tests, and can be under half the real one."]}, "run_times": {"this_property": ["The learned potential PET-OMat, first guess at the structure, which DFT may not use (6 atoms): 12 s on 4 vCPUs (Intel Xeon).", "The learned potential PET-OMat, screening and relaxations of candidate slabs, 3 runs (at most 128 atoms): from 46 s (1 face) to 4.8 min (13 faces) on 16 vCPUs (AMD EPYC), summing to 7.1 min.", "r²SCAN relaxation in a fixed cell, 7 runs (cell with vacuum): from 16 s (24 atoms, 28 k-points, 7 steps) to 33 s (42 atoms, 66 k-points, 4 steps) on 16 vCPUs (AMD EPYC), summing to 3.0 min.", "r²SCAN single point, 5 runs: from 10 s (6 atoms, 450 k-points) to 28 s (24 atoms, 45 k-points, cell with vacuum) on 4 vCPUs (AMD EPYC), summing to 95 s.", "r²SCAN single point, 7 runs: from 12 s (36 atoms, 9 k-points, cell with vacuum) to 58 s (42 atoms, 136 k-points, cell with vacuum) on 16 vCPUs (AMD EPYC), summing to 3.2 min.", "r²SCAN single point with band energies, 2 runs (cell with vacuum): 27 s (36 atoms, 45 k-points, bands at 28 k-points) and 51 s (54 atoms, 20 k-points, bands at 29 k-points) on 16 vCPUs (AMD EPYC).", "r²SCAN single point with band energies (6 atoms, 216 k-points, bands at 1 k-point): 4 s on 4 vCPUs (AMD EPYC).", "HSE06 single point with band energies (6 atoms, 216 k-points, bands at 1 k-point): 12 s on 16 vCPUs (AMD EPYC).", "HSE06 single point, 3 runs (cell with vacuum): from 1.7 min (24 atoms, 15 k-points) to 17 min (36 atoms, 9 k-points) on 16 vCPUs (AMD EPYC), summing to 23 min.", "Together these used 10 vCPU-hours.", "These runs were for 3 cuts of its faces together."]}}